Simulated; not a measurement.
{"formula": "AgGaS2", "space_group": "I-42d", "property": "point defect", "of": {"defect": "Ag on Ga's site"}, "method": {"name": "DD-RSH-CAM supercell at one k-point, with the atoms relaxed from where r²SCAN left them after a search in PBEsol, and corrected for its size, with r²SCAN's changes of energy in a larger supercell of 96 atoms", "program": "VASP 6.6.1, with our DFT code for the band gap and the permittivities, and pydefect 0.10.1 for the correction", "known_error": "This sort of defect wasn't checked systematically, but donors' levels deeper than 0.1 eV were 0.4 eV from measured ones on average, and anion vacancies' 0.2 eV; those tests had no larger supercell and no relaxation in the hybrid."}, "notes": ["Charges from +4 to −4 were calculated, in a supercell of 48 atoms whose images lie 10.5 Å apart. There, at one mean-value k-point, away from Γ, VASP relaxed 59 defect structures with PBEsol, and then, with r²SCAN, the best at each charge that the defect held. A relaxation stops, often at its first step in the second functional, once it is predicted to gain under 4 meV more in the first or 8 meV in the second, and that gain is counted. One that runs out of steps may have up to 50 meV left. The size correction (after Kumagai and Oba) uses a static permittivity of 9.0 to 9.1 by axis.", "VASP then relaxed the perfect cell and eight of the defect's structures in DD-RSH-CAM, on the same lattice. The perfect cell's atoms moved by up to 0.02 Å, which gained 0.04 eV, and the defect's structures were given the same moves beforehand. The valence-band top is the perfect cell's highest level, moved by r²SCAN's step from its k-point to the true top. The gap of 2.83 eV is DD-RSH-CAM's by our DFT code on r²SCAN's structure, plus the 0.04 eV by which relaxing widened it at the cell's k-point. DD-RSH-CAM's share of exact exchange falls from 100% at short range to 16% at long range, which is the inverse of the crystal's electronic permittivity, and is half way between at 0.4 Å.", "Each charge's spin was chosen in PBEsol, at a k-point that splits degenerate levels, so a higher one may be the true one. Only the nearest neighbours are listed, so longer bonds may be left out.", "The remaining notes are on the crystal's structure and ground state.", "r²SCAN puts Cu's and Ag's filled d levels too high, so such a compound's gap is typically 0.6 to 1.1 eV too narrow, and can close."], "caution": "Some of these results are doubtful; see the notes after them.", "values": {"host_band_gap_eV": 2.83, "stable_charges": [0, -1, -2], "further_charges_may_be_stable": true, "transition_levels": [{"charges": "0/-1", "above_valence_band_eV": 0.86, "below_conduction_band_eV": 1.97}, {"charges": "-1/-2", "above_valence_band_eV": 1.44, "below_conduction_band_eV": 1.39}], "capture_of_a_carrier": {"charge_before": -2, "captures": "hole", "zero_phonon_line_eV": 1.44, "relaxation_energy_eV": 0.17, "mean_phonon_energy_meV": 32, "huang_rhys_factor": 5.4, "classical_barrier_to_nonradiative_capture_eV": 2.33, "emission_peak_if_radiative_eV": 1.27, "emission_width_at_300_K_eV": 0.24}}, "structure": {"cell": {"a": 5.756, "c": 10.392}, "sites": [["Ag", "4a", 0, 0, 0], ["Ga", "4b", 0, 0, 0.5], ["S", "8d", 0.2893, 0.25, 0.125]], "relaxed_in": "r²SCAN", "starting_structure": "a calculated one from the Materials Project"}, "ground_state": {"method": "r²SCAN", "program": "our DFT code", "energy_above_hull_meV_per_atom": 0, "magnetic_order": "none"}, "notes_on_the_results": {"notes": ["A charge of +1 or +2 isn't counted, since its last carriers may belong to the host, and stay near the defect only in so small a cell. But it may be a real state of the defect.", "With r²SCAN, VASP also relaxed the states that are stable or nearly so in a larger supercell, of 96 atoms whose images lie 13.2 Å apart, and corrected them likewise. That changed their energies by +0.05 eV at +1, +0.07 eV at 0, +0.02 eV at −1 and +0.01 eV at −2. DD-RSH-CAM wasn't run in that cell, and its energies at those charges are given the same changes.", "As the Fermi level rises through the gap, the defect's charge seems to go from +2 to +1, then 0, then −1, then −2. (+2/+1) isn't settled, and came out 0.26 eV above the valence-band top and 2.57 eV below the conduction-band bottom. (+1/0) isn't settled, and came out 0.33 eV above the valence-band top and 2.51 eV below the conduction-band bottom. (0/−1) lies 0.86 eV above the valence-band top and 1.97 eV below the conduction-band bottom. (−1/−2) lies 1.44 eV above the valence-band top and 1.39 eV below the conduction-band bottom.", "Counting from the valence-band top, the study from r²SCAN's energies, in HSE06's gap of 2.2 eV, has (0/−1) at 0.83 eV; (−1/−2) at 1.40 eV. That puts (0/−1) 1.41 eV and (−1/−2) 0.85 eV below HSE06's conduction-band bottom.", "At a charge of −2, it has 4 S at 2.47 to 2.50 Å, where Ga had 4 S at 2.28 Å. At a charge of −1, with one unpaired electron and 42% of the atoms' spin on one S and one Ag, it has 4 S at 2.45 to 2.49 Å, where Ga had 4 S at 2.28 Å. At a charge of 0, with two unpaired electrons and 64% of the atoms' spin on four S and one Ag, it has 4 S at 2.43 to 2.49 Å, where Ga had 4 S at 2.28 Å. At a charge of +1, with three unpaired electrons and 58% of the atoms' spin on four S and one Ag, it has 4 S at 2.44 to 2.47 Å, where Ga had 4 S at 2.28 Å. At a charge of +2, it has 3 S at 2.30 to 2.41 Å, where Ga had 4 S at 2.28 Å (of which 1 S is now 3.30 Å away), and lies 1.2 Å off the site, and one S atom has moved 1.7 Å towards the defect's site.", "The defect's own relaxation in DD-RSH-CAM gained 0.07 eV at +4, 0.16 eV at +3, 0.10 eV at +2, 0.03 eV at +1, 0.02 eV at 0, 0.01 eV at −1 and 0.01 eV at −2.", "At a charge of −2 the defect can capture a hole from the valence-band top, which frees 1.44 eV. The atoms then move, by 2.2 amu^½ Å in mass-weighted distance, and give 0.17 eV to phonons, so the emission peaks at 1.27 eV. Of that relaxation, 0.09 eV is the correction for the cell's size, mostly for the ions' polarisation beyond it. The motion and its forces are only those within the cell. By the forces that set off that motion, the phonons' mean energy is 32 meV, and so the Huang–Rhys factor is 5.4. That makes the band 0.17 eV wide at half its height in the cold, and 0.24 eV at 300 K. The two states' parabolas cross 2.3 eV up, which is the classical barrier to capture without light. Any error in DD-RSH-CAM's gap passes into these energies. Stiff modes rule the phonons' mean energy, so the Huang–Rhys factor is a lower bound. This hybrid's light wasn't checked against measurement.", "Where Ag has a partly filled d or f shell, its levels are less sure, since its starting structures and spins are r²SCAN's, and a hybrid too can misplace such a shell. That near the valence-band top, and at so high a charge, (+2/+1) may not lie in the gap at all, given the error of the correction for the cell's size.", "The remaining notes are on the crystal's structure and ground state.", "The crystal's relaxation began in space group Cc with 8 atoms in the primitive cell, and ended within 0.03 Å of the higher symmetry of space group I-42d."]}, "run_times": {"this_property": ["Our DFT code, r²SCAN DFPT permittivity and Born charges with their ground state (8 atoms, 100 k-points, further k-points of its own for the field's response): 32 s on 16 vCPUs (AMD EPYC).", "Our DFT code, RPA@r²SCAN dielectric matrix at one q-point with its ground state (8 atoms, 4 k-points, 718 empty bands, 150 eV screening cutoff): 19 s on 16 vCPUs (AMD EPYC).", "Our DFT code, DD-RSH-CAM single point (8 atoms, 60 k-points): 56 s on 16 vCPUs (AMD EPYC).", "Our DFT code, DD-RSH-CAM's screened stand-in single point with band energies (8 atoms, 60 k-points, bands at 5 k-points): 2.3 min on 16 vCPUs (AMD EPYC).", "Our DFT code, r²SCAN single point, 2 runs (8 atoms): 5 s (60 k-points) and 11 s (245 k-points) on 4 vCPUs (AMD EPYC).", "Our DFT code, HSE06 single point with band energies (8 atoms, 60 k-points, bands at 5 k-points): 75 s on 16 vCPUs (AMD EPYC).", "Our DFT code, r²SCAN single point with band energies (8 atoms, 5×5×5 k-mesh, bands at 4 k-points): 12 s on 4 vCPUs (AMD EPYC).", "Our DFT code, r²SCAN DFPT Γ-point phonons, permittivity and Born charges with their ground state (8 atoms, 100 k-points, further k-points of its own for the field's response): 51 s on 16 vCPUs (AMD EPYC).", "pydefect, finite-size charge corrections, 73 runs: 2 to 6 s each on 4 vCPUs, summing to 3.1 min.", "Its runs, timed or not, include those on the perfect crystal, and the semilocal search for the defect's structures."]}}